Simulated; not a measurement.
{"formula": "MgPd4Au3", "space_group": "I4/mmm", "property": "plasma frequency and Fermi velocity", "method": {"name": "r²SCAN", "program": "The DFT code and BoltzTraP2 26.3.1", "known_error": "In our tests on 28 metals, its plasma frequencies missed the measured ones by 13% in the median and were mostly too high, most of all in the magnets Fe and FeSn, at 1.7 and 2.6 times the measured."}, "notes": ["BoltzTraP2 interpolated the bands from 1066 irreducible k-points. The sums over the Fermi surface are at 300 K, without spin–orbit coupling. The plasma frequency is Drude's, unscreened. All electrons are taken to have one mean free path λ, which isn't calculated. Correlations that make electrons heavier are left out."], "values": {"plasma_frequency_eV": 4.82, "rms_fermi_velocity_1e5_m_per_s": 6.32, "resistivity_times_mean_free_path_1e-16_ohm_m2": 15.3, "lowest_plasma_frequency_eV": 4.58, "highest_plasma_frequency_eV": 4.93, "resistivity_times_mean_free_path_along_best_axis_1e-16_ohm_m2": 14.0, "resistivity_times_mean_free_path_along_worst_axis_1e-16_ohm_m2": 18.9}, "structure": {"cell": {"a": 4.035, "c": 15.687}, "sites": [["Mg", "2a", 0, 0, 0], ["Pd", "8g", 0, 0.5, 0.1224], ["Au", "2b", 0, 0, 0.5], ["Au", "4e", 0, 0, 0.2511]], "relaxed_in": "r²SCAN", "starting_structure": "a calculated one from the Alexandria database"}, "ground_state": {"method": "r²SCAN", "program": "dft", "energy_above_hull_meV_per_atom": 11, "magnetic_order": "none"}, "notes_on_the_results": {"notes": ["The plasma frequency is 4.93 eV in the ab plane and 4.58 along c, with a root mean square of 4.82. On their own k-mesh, these sums have 0.36 states per eV and atom at the Fermi level.", "The resistivity times λ is 14.0 × 10⁻¹⁶ Ω m² in the ab plane and 18.9 along c, with a harmonic mean of 15.3."]}, "run_times": {"this_property": ["r²SCAN single point with band energies, 2 runs (8 atoms, 400 k-points): 15 s (bands at 60 k-points) and 22 s (bands at 161 k-points) on 4 vCPUs (AMD EPYC).", "r²SCAN single point with band energies, 5 runs (8 atoms, 400 k-points): from 11 s (bands at 320 k-points) to 20 s (bands at 1,066 k-points) on 16 vCPUs (AMD EPYC), summing to 77 s.", "BoltzTraP2, band interpolation and Boltzmann transport, 4 runs (8 atoms, 7 bands): from 11 s (60 irreducible k-points) to 18 s (1,066 irreducible k-points) on 4 vCPUs (AMD EPYC), summing to 60 s.", "Together these used 27 vCPU-minutes."]}}